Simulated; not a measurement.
{"formula": "MgSiO3", "space_group": "Pbca", "property": "point defect", "of": {"defect": "interstitial H"}, "method": {"name": "r²SCAN supercell at one k-point, searched from several starting structures in PBEsol, corrected for its size, and set against HSE06's band edges", "program": "VASP 6.6.1, with our DFT code for the band edges and the permittivity, and pydefect 0.10.1 for the correction", "known_error": "Hydrogen's levels were 0.07 eV from measured ones on average in eight semiconductors, though in wide gaps it came out deep where a shallow state is also seen; formation energies were 0.5 eV off for Schottky and Frenkel pairs, nearly all in halides, and a like calculation of neutral oxygen vacancies was 0.8 eV off."}, "notes": ["Charges from +1 to −1 were calculated, in a supercell of 160 atoms whose images lie 10.2 Å apart. There, at one mean-value k-point, away from Γ, VASP relaxed eleven defect structures with PBEsol, and then, with r²SCAN, the best at each charge that the defect held. A relaxation stops, often at its first step in the second functional, once it is predicted to gain under 4 meV more in the first or 8 meV in the second, and that gain is counted. One that runs out of steps may have up to 50 meV left. The size correction (after Kumagai and Oba) uses a static permittivity of 6.5 to 7.3 by axis.", "Only its likeliest places were calculated, so a lower one may have been missed. Only the nearest neighbours are listed, so longer bonds may be left out. HSE06 often makes so wide a gap too narrow, by a few tenths of an eV or, in the widest, by over 2 eV, so levels may lie further from one edge or both than is given, and one just inside the true gap may be missed. The edges' error also passes into the formation energies of charged states, and of those with a shallow or localised carrier.", "The remaining notes are on the crystal's structure and ground state.", "The gap in r²SCAN is typically 20 to 30% too narrow, by our tests."], "caution": "Some of these results are doubtful; see the notes after them.", "values": {"host_band_gap_eV": 6.76, "stable_charges": [1, -1], "transition_levels": [{"charges": "+1/-1", "above_valence_band_eV": 4.54, "below_conduction_band_eV": 2.22}], "formation_energy_with_fermi_level_at_valence_band_top_eV": {"+1": -1.99, "-1": 7.1}, "formation_energy_with_fermi_level_in_mid_gap_eV": 1.4, "growth_for_these_energies": {"favours_the_defect": "most", "chemical_potentials_from_elements_at_0_K_eV": {"H": -0.71}, "in_equilibrium_with": ["H₂ gas at 1000 K and 1 bar"]}}, "structure": {"cell": {"a": 5.174, "b": 18.238, "c": 8.811}, "sites": [["Mg", "8c", 0.1359, 0.1241, 0.1543], ["Mg", "8c", 0.143, 0.1232, 0.5128], ["Si", "8c", 0.0497, 0.7284, 0.6582], ["Si", "8c", 0.2004, 0.0265, 0.8373], ["O", "8c", 0.0327, 0.6833, 0.1596], ["O", "8c", 0.0412, 0.6889, 0.4973], ["O", "8c", 0.1062, 0.5525, 0.6939], ["O", "8c", 0.1674, 0.1969, 0.7213], ["O", "8c", 0.1882, 0.5674, 0.9827], ["O", "8c", 0.1987, 0.5623, 0.3402]], "relaxed_in": "r²SCAN", "starting_structure": "a measured one from the Crystallography Open Database"}, "ground_state": {"method": "r²SCAN", "program": "our DFT code", "energy_above_hull_meV_per_atom": 0, "magnetic_order": "none"}, "notes_on_the_results": {"notes": ["Aligned by the mean electrostatic potential, HSE06's valence-band top lies 0.87 eV below r²SCAN's, and its conduction-band bottom 0.22 eV above r²SCAN's, whose gap is 5.67 eV with the supercell's settings. Unless it is said below, a deep level stays put while those edges move, so its depth changes by that edge's shift.", "The level (+1/−1) takes more than one electron at once (negative U), and there the charge 0 lies 1.08 eV higher.", "At a charge of +1, it has 1 O at 1.05 Å. At a charge of −1, it has 2 Si at 1.59 to 1.75 Å.", "With the Fermi level at the valence-band top, the formation energy is 3.64 eV at a charge of 0. By these runs that charge is never stable.", "H₂ is taken as no richer than at 1000 K and 1 bar, and all else is at 0 K. Steam and hydrogen's other gaseous compounds are counted only as solids at 0 K, so in a crystal that hydrogen reduces easily the true formation energy is higher. With the Fermi level less than 1.99 eV above the valence-band top its energy is below zero, so it would form until it had pushed the Fermi level back.", "Another form of this crystal is 1 meV per atom lower, so this one may be unstable to a distortion that this supercell can't hold."]}, "run_times": {"this_property": ["Our DFT code, r²SCAN single point (80 atoms, 12 k-points): 13 s on 16 vCPUs (AMD EPYC).", "Our DFT code, HSE06 single point (80 atoms, 8 k-points): 2.8 min on 32 vCPUs (AMD EPYC).", "Our DFT code, r²SCAN single point with band energies (80 atoms, 24 k-points, bands at 4 k-points): 19 s on 16 vCPUs (AMD EPYC).", "Our DFT code, r²SCAN DFPT Γ-point phonons, permittivity and Born charges with their ground state (80 atoms, 12 k-points, further k-points of its own for the field's response): 6.1 min on 16 vCPUs (AMD EPYC).", "pydefect, finite-size charge corrections, 11 runs: 2 to 4 s each on 4 vCPUs, summing to 31 s.", "Its runs, timed or not, include those on the perfect crystal, and any on an element, but not those behind its hull of competing phases."]}}